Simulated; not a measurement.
{"formula": "SrLaIn6", "space_group": "Pmm2", "property": "relaxed structure and formation energy", "method": {"name": "r²SCAN", "program": "dft", "known_error": "On alloys and other crystals with few anions or none in our tests, it missed measured formation enthalpies by 0.05 eV per atom and volumes by 1.5% on average. Its competing phases and elements may have used any of our builds. Put on one zero, their energies agreed within 0.13 meV per atom in nine of ten, but about one magnetic run in fifty ended in another state."}, "notes": ["A learned potential took the relaxation's first steps, and DFT finished it. No distortion of lower symmetry was looked for, except any that an order of spins or orbitals brings, so the crystal may be unstable against one.", "The hull is built from a list of measured and predicted phases of these elements, in the same method. Most of those were relaxed by a learned potential and then loosely by DFT, which in a few left the potential's cell as it was.", "The states at the Fermi level are averaged over about 0.1 eV.", "A label such as In1 counts that element's sites, in the structure's order.", "The formation energy is relative to fcc Sr (ferromagnetic in r²SCAN, unlike the real metal; the moments lower that metal by about 8 meV per Sr atom), double hcp La and tetragonal In.", "Our list of phases has no other structure of this formula, so none was compared."], "structure": {"cell": {"a": 4.957, "b": 6.725, "c": 6.758}, "sites": [["Sr", "1a", 0, 0, 0], ["La", "1d", 0.5, 0.5, 0.2145], ["In", "1b", 0, 0.5, 0.8709], ["In", "1c", 0.5, 0, 0.3568], ["In", "2g", 0, 0.2648, 0.4626], ["In", "2h", 0.5, 0.2479, 0.7492]], "relaxed_in": "r²SCAN", "before_relaxation": {"source": "a calculated one from the Alexandria database", "space_group": "Pmm2", "cell": {"a": 5.021, "b": 6.771, "c": 6.705}, "sites": [["Sr", "1a", 0, 0, 0], ["La", "1d", 0.5, 0.5, 0.2284], ["In", "1b", 0, 0.5, 0.8888], ["In", "1c", 0.5, 0, 0.3492], ["In", "2g", 0, 0.2607, 0.4688], ["In", "2h", 0.5, 0.2498, 0.7578]]}}, "values": {"formation_energy_eV_per_atom": -0.481, "energy_above_hull_meV_per_atom": 61, "cohesive_energy_eV_per_atom": 3.0, "band_gap_eV": 0.0, "states_at_fermi_level_per_eV_per_atom": 0.41, "unenhanced_sommerfeld_coefficient_mJ_per_K2_per_mol_of_atoms": 0.95, "density_g_per_cm3": 6.75, "volume_Å3_per_atom": 28.16, "magnetic_order": "none", "dimensions_of_bonding": 3, "is_polar": true, "nearest_neighbours_Å": {"In–In": 3.11, "La–In": 3.38, "Sr–In": 3.43}, "neighbours": {"Sr": "12 In (10 at 3.43 to 3.60 and 2 at 4.05 Å)", "La": "12 In at 3.38 to 3.99 Å", "In1": "6 In (4 at 3.11 and 2 at 3.18 Å), 2 La at 3.40 Å and 2 Sr at 3.47 Å", "In2": "6 In at 3.13 Å, 2 Sr at 3.46 Å and 2 La at 3.50 Å", "In3": "7 In at 3.13 to 3.56 Å, 2 La at 3.38 Å and 2 Sr at 3.60 and 4.05 Å", "In4": "7 In at 3.11 to 3.39 Å, 2 Sr at 3.43 Å and 2 La at 3.57 and 3.99 Å"}, "lowest_mixture_of_other_formulas": [{"formula": "LaIn3", "space_group": "P6_3/mmc", "share_of_atoms": 0.5, "formation_energy_eV_per_atom": -0.598, "structure_is_by_analogy": true}, {"formula": "SrIn4", "space_group": "I4/mmm", "share_of_atoms": 0.312, "formation_energy_eV_per_atom": -0.407, "structure_is_from": "the Materials Project"}, {"formula": "SrIn2", "space_group": "P6_3/mmc", "share_of_atoms": 0.188, "formation_energy_eV_per_atom": -0.621, "structure_is_from": "the Materials Project"}], "energy_above_that_mixture_meV_per_atom": 61}, "notes_on_the_results": {"notes": ["No moments survive from a start with parallel spins."]}, "run_times": {"relaxation_and_ground_state": ["The learned potential PET-MAD, first guess at the structure, which DFT may not use (8 atoms): 13 s on 4 vCPUs (AMD EPYC).", "r²SCAN single point, 4 runs (8 atoms): from 17 s (160 k-points, light settings) to 46 s (384 k-points) on 4 vCPUs (Intel Xeon), summing to 2.1 min.", "r²SCAN relaxation, 2 runs (8 atoms): 16 s (160 k-points, 5 steps) and 29 s (384 k-points, 4 steps) on 16 vCPUs (Intel Xeon).", "r²SCAN single point with band energies (8 atoms, 200 k-points, bands at 190 k-points): 31 s on 16 vCPUs (Intel Xeon).", "Together these used 30 vCPU-minutes."]}}